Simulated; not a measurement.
{"title": "On fluorinated monoclinic ZrO₂(-111), with 18.0 F per nm², AlCl₃ hands one Cl to one Zr atom, and leaves with one of the surface's halogen atoms", "sort": "barrier of a ligand exchange", "process": "A model of a step in thermal atomic layer etching. Materials and reagents are varied systematically, so this pair needn't be a known or workable etch.", "equation": "F* + AlCl₃ → Cl* + AlFCl₂", "notation": "A star marks what is bound to the surface. Each gas is the one written molecule, though some would condense or form dimers, as those of Al and Ga do strongly.", "surface": "fluorinated monoclinic ZrO₂(-111), with 18.0 F per nm². The reacting atom is one of the top Zr atoms, chosen for its bonds to F. It starts with 5 F and 3 O as neighbours, of which 1 F is terminal. Only paths that hand the ligand to that atom were searched.", "series": [{"series": "On fluorides and fluorinated surfaces, AlCl₃ hands one Cl to a metal atom, and leaves with one of the surface's halogen atoms", "what_changes": "the surface", "here": "fluorinated monoclinic ZrO₂(-111), with 18.0 F per nm²"}, {"series": "On fluorinated monoclinic ZrO₂(-111), with 18.0 F per nm², a reagent hands one Cl to one Zr atom, and leaves with one of the surface's halogen atoms", "what_changes": "the reagent", "here": "AlCl₃"}, {"series": "On fluorinated monoclinic ZrO₂(-111), with 18.0 F per nm², MCl₃ hands one Cl to one Zr atom, and leaves with one of the surface's halogen atoms", "what_changes": "the central atom M", "here": "Al"}, {"series": "On fluorinated monoclinic ZrO₂(-111), with 18.0 F per nm², a compound of Al hands one Cl to one Zr atom, and leaves with one of the surface's halogen atoms", "what_changes": "the ligands that stay", "here": "AlCl₃"}, {"series": "On fluorinated monoclinic ZrO₂(-111), with 18.0 F per nm², AlL₃ hands one L to one Zr atom, and leaves with one of the surface's halogen atoms", "what_changes": "the ligand L", "here": "Cl"}], "method": {"slab": "The slab was cut from the bulk crystal, with 3 trilayers, of which the lowest is held. Some of the top layer's O were each exchanged for two F, at places that were sought with the learned potential PET-MAD and ranked in r²SCAN+rVV10. That layer is an oxyfluoride, with about a quarter of the F below the surface. Its back has the same ending, which is held too. For this record DFT relaxed all but the 48 held atoms of the slab's 132 (Zr₃₆O₄₈F₄₈), in a periodic cell of 11.97 by 12.18 Å at 114° (1.33 nm²) that is 27.5 Å high.", "dft": "Plane-wave PAW DFT, with a cutoff of 570 eV (around which the plane waves fade out), the Γ point alone, Gaussian smearing of 0.02 eV and a dipole correction. Each gas is one molecule in a box, at the same cutoff. Structures were converged on r²SCAN+rVV10's own forces, to 0.03 eV/Å unless a doubt says otherwise, by our optimiser, in which a learned potential only chooses the next point. Each energy is then a single point with a search for lower electronic states, magnetic ones included. The values in HSE06-D3(BJ), rev-vdW-DF2, RPBE and ωB97M-V are such single points on r²SCAN+rVV10's structures, and not those methods' own minima or saddles. RPBE has no dispersion term, so can put a state that dispersion binds, as it does a large adsorbed molecule, far too high.", "search": "Paths were searched with the potential PET-MAD (PET-MAD-S 1.6, learned from r²SCAN without spin), with D3(BJ) added. From 45 choices of reacting atoms it relaxed 261 poses with the bonds half made, tried to climb from 40 of them to saddles, and drove the bonds from 20 other starts, and found 42 paths, repeats included. The choices were of these sorts: Al goes to a terminal F of the same Zr atom; Al goes to a terminal F that isn't bonded to that Zr atom; Al goes to a bridging F of the same Zr atom; Al goes to a bridging F that isn't bonded to that Zr atom. 3 of the lowest paths were then tried in DFT. The record gives one that runs downhill from the gas if there is one, and otherwise the lowest, preferring those without side reactions. Each saddle has a negative curvature in DFT, and was followed down on both sides. A lower path, or another reaction altogether, may exist. Any barrier between the gas and the path's start wasn't searched for in DFT. Where a path's products lie above its saddle, it was ranked mostly by their energy in the potential. The potential also searched for deeper bound states, from about 30 starts in which the ligand had already passed.", "zero_point_terms": "They are harmonic, from the vibrations of 7 atoms at and around the reacting bonds, with all the others held.", "warnings": "The optimiser's points go through the program's interface for dynamics, which can warn of a trajectory's energy whenever the search jumps to an unrelated structure. A real change of electronic state at a given structure shows against its single point, and is then listed as a doubt."}, "known_errors": ["This sort missed our check against the temperatures at which chlorosilanes begin to exchange Cl for F on fluoride powders, which tests only an order. Over 14 cases, the path's highest point over the free reagent in r²SCAN+rVV10 put 16 of 22 like pairs (73%) in the measured order, where the mark was 75% and chance gives 50%. No other reagent or sort of surface was tested. Si(CH₃)₄, which doesn't react, lay above SiCl₄ on 5 of the 5 fluorides that have both values, where the mark was 5 of 6. No single step's measured barrier was found.", "A search with twice the effort and another seed led DFT to a highest saddle or a product over 0.1 eV lower in 8 of 28 repeated cases (by up to 1.19 eV), and to another sort of outcome in 3. On bare oxides alone, it found a lower one in 4 of 7. A finer k-mesh changed 14 cases' energies by 0.003 eV on average (0.4% of their mean size), and by at most 0.01.", "Molecules and crystals passed our check of the changes between like cases, against measured or tabulated enthalpies, which include the vibrations that these energies lack. r²SCAN+rVV10's mean errors, with their shares of the enthalpies' mean size, were 0.17 eV (5%) for 19 sublimations of halides, 0.10 eV (9%) for 13 gaseous dimers and adducts, 0.31 eV (33%) for 9 gas reactions that each exchange two to four F for Cl (half of it from InF₃ alone) and 0.33 eV (35%) for 4 reactions that form gaseous acetylacetonates. In the first two groups its values mostly lie above the enthalpies. On r²SCAN+rVV10's structures the four shares were 4, 8, 50 and 52% in HSE06-D3(BJ); 11, 10, 39 and 46% in rev-vdW-DF2; 43, 42, 41 and 53% in RPBE; 4, 5, 35 and 24% in ωB97M-V.", "Energies are electronic ones, extrapolated to no smearing, with no zero-point, thermal or entropy terms and no spin–orbit coupling. They hold for this slab and coverage, and the slab's size wasn't varied for this case."], "doubts": ["Some of these results are doubtful; see the notes after them."], "reacting_bonds": {"site_and_mechanism": "Al goes to a bridging F of the same Zr atom", "bonds_to_form": ["Cl136–Zr112", "Al133–F118"], "bonds_to_break": ["Al133–Cl136"], "bonds_free_to_break_or_stay": ["F118–Zr112"]}, "outcome": "One saddle was found on the path. This path's largest rise is from the adsorbed complex to the products apart. Off this path, a larger rise is the leaving molecule's desorption (with any later settling of the surface), after the exchange, from the most strongly bound state that a separate search found.", "values": [{"quantity": "barrier", "definition": "The energy of the saddle less that of the adsorbed complex. The path itself starts 0.15 eV above the latter, and no barrier between those two was calculated.", "eV": {"r²SCAN+rVV10": 0.7, "HSE06-D3(BJ)": 0.78, "rev-vdW-DF2": 0.74, "RPBE": 0.97, "ωB97M-V": 0.72}, "agreement": "The slab's 4 methods with dispersion span 0.08 eV, or 11% of r²SCAN+rVV10's value.", "zero_point_term_to_add_eV": {"r²SCAN+rVV10": -0.01}}, {"quantity": "saddle's energy from the gas", "definition": "The energy of the saddle less that of the reactants apart. It's negative where the saddle lies below the gas's level.", "eV": {"r²SCAN+rVV10": -0.8, "HSE06-D3(BJ)": -0.78, "rev-vdW-DF2": -0.39, "RPBE": 1.18, "ωB97M-V": -0.84}, "agreement": "The slab's 4 methods with dispersion agree on the sign, and span 0.45 eV, or 56% of r²SCAN+rVV10's value. RPBE, without dispersion, has the opposite sign to r²SCAN+rVV10.", "zero_point_term_to_add_eV": {"r²SCAN+rVV10": 0.03}}, {"quantity": "reverse barrier", "definition": "The energy of the saddle less that of the path's end.", "eV": {"r²SCAN+rVV10": 0.01, "HSE06-D3(BJ)": 0.01, "rev-vdW-DF2": 0.01, "RPBE": 0.05, "ωB97M-V": 0.0}, "agreement": "The slab's 4 methods with dispersion span 0.01 eV.", "zero_point_term_to_add_eV": {"r²SCAN+rVV10": -0.01}}, {"quantity": "largest rise", "definition": "Each method's own largest rise from one state to a later one, between the reactants and the products, among the path's states that it calculated. In r²SCAN+rVV10 it's from the adsorbed complex to the products apart.", "eV": {"r²SCAN+rVV10": 1.67, "HSE06-D3(BJ)": 1.68, "rev-vdW-DF2": 1.28, "RPBE": 1.18, "ωB97M-V": 1.73}, "agreement": "The slab's 4 methods with dispersion span 0.45 eV, or 27% of r²SCAN+rVV10's value.", "zero_point_term_to_add_eV": {"r²SCAN+rVV10": -0.04}}, {"quantity": "adsorption energy", "definition": "The energy of the adsorbed complex less that of the reactants apart. It's negative where the gas binds. That state is a chemically bound adduct, with Al133–F129 formed. Only places near the reacting sites were searched.", "eV": {"r²SCAN+rVV10": -1.5, "HSE06-D3(BJ)": -1.56, "rev-vdW-DF2": -1.13, "RPBE": 0.21, "ωB97M-V": -1.56}, "agreement": "The slab's 4 methods with dispersion agree on the sign, and span 0.43 eV, or 29% of r²SCAN+rVV10's value. RPBE, without dispersion, has the opposite sign to r²SCAN+rVV10.", "zero_point_term_to_add_eV": {"r²SCAN+rVV10": 0.04}}, {"quantity": "reaction energy", "definition": "The energy of the products apart less that of the reactants apart. It's negative where the step releases energy. The surface after was relaxed from this path's end, and may not be in its lowest form.", "eV": {"r²SCAN+rVV10": 0.17, "HSE06-D3(BJ)": 0.12, "rev-vdW-DF2": 0.15, "RPBE": 0.33, "ωB97M-V": 0.17}, "agreement": "The slab's 4 methods with dispersion agree on the sign, and span 0.05 eV, or 29% of r²SCAN+rVV10's value. RPBE, without dispersion, has the same sign as r²SCAN+rVV10.", "zero_point_term_to_add_eV": {"r²SCAN+rVV10": 0.0}}, {"quantity": "reaction energy before anything leaves", "definition": "The energy of the path's end less that of the reactants apart.", "eV": {"r²SCAN+rVV10": -0.81, "HSE06-D3(BJ)": -0.79, "rev-vdW-DF2": -0.4, "RPBE": 1.13, "ωB97M-V": -0.84}, "agreement": "The slab's 4 methods with dispersion agree on the sign, and span 0.44 eV, or 54% of r²SCAN+rVV10's value. RPBE, without dispersion, has the opposite sign to r²SCAN+rVV10.", "zero_point_term_to_add_eV": {"r²SCAN+rVV10": 0.03}}, {"quantity": "desorption energy of what leaves", "definition": "The energy of the products apart less that of the path's end. It includes the surface's relaxation afterwards, and no barrier to it was searched for.", "eV": {"r²SCAN+rVV10": 0.98, "HSE06-D3(BJ)": 0.91, "rev-vdW-DF2": 0.56, "RPBE": -0.79, "ωB97M-V": 1.01}, "agreement": "The slab's 4 methods with dispersion agree on the sign, and span 0.45 eV, or 46% of r²SCAN+rVV10's value. RPBE, without dispersion, has the opposite sign to r²SCAN+rVV10.", "zero_point_term_to_add_eV": {"r²SCAN+rVV10": -0.04}}, {"quantity": "energy of the deepest bound state that a separate search found", "definition": "From the reactants apart. The potential proposed it, and DFT relaxed it. The way into it wasn't calculated. In it the exchange is done, and the molecule that is to leave is still adsorbed. It has the bonds Zr103–F118 2.19, Zr112–Cl136 2.35, F118–Al133 1.75, F128–Al133 1.79, Al133–Cl134 2.07 and Al133–Cl135 2.07 Å.", "eV": {"r²SCAN+rVV10": -1.77, "HSE06-D3(BJ)": -1.85, "rev-vdW-DF2": -1.39, "RPBE": -0.08, "ωB97M-V": -1.78}, "agreement": "The slab's 4 methods with dispersion agree on the sign, and span 0.46 eV, or 26% of r²SCAN+rVV10's value. RPBE, without dispersion, has the same sign as r²SCAN+rVV10."}, {"quantity": "rise from that state", "definition": "The energy of the leaving gas and the surface after the step, less that state's. It is the leaving molecule's desorption (with any later settling of the surface), after the exchange, from the most strongly bound state that a separate search found. It matters only if the molecule reaches that state. The other values count from the path's own states.", "eV": {"r²SCAN+rVV10": 1.94, "HSE06-D3(BJ)": 1.97, "rev-vdW-DF2": 1.55, "RPBE": 0.42, "ωB97M-V": 1.95}, "agreement": "The slab's 4 methods with dispersion span 0.42 eV, or 22% of r²SCAN+rVV10's value."}], "rate_constants": {"about": "log₁₀ of rates in s⁻¹ over one saddle at one site, by harmonic transition-state theory. Each takes its method's energies, and r²SCAN+rVV10's quantum vibrations of the atoms that the zero-point terms cover, with those under 50 cm⁻¹ raised to that. The spread is that of the methods with dispersion. It isn't the whole error, since tunnelling, other paths, anharmonic motion and the other atoms' entropy are left out. None is given where a barrier is too low for the theory, or from a molecule that the method binds by under 3kT. They haven't been checked against measurements, and aren't rates of growth or etching.", "tables": [{"of": "From the gas over the saddle. It's for a free site and an ideal gas at 1 Torr, and holds while adsorbed molecules mostly desorb again. None is given where they would mostly fill the site. The products lie above this saddle, so the whole step can be far slower.", "rates": [{"celsius": 250, "log10_per_second": {"r²SCAN+rVV10": null, "HSE06-D3(BJ)": null, "rev-vdW-DF2": 3.3, "RPBE": -11.8, "ωB97M-V": null}}, {"celsius": 350, "log10_per_second": {"r²SCAN+rVV10": null, "HSE06-D3(BJ)": null, "rev-vdW-DF2": 2.8, "RPBE": -9.9, "ωB97M-V": null}}]}, {"of": "From the adsorbed complex over the saddle. The molecule can desorb instead, so this doesn't rank gases by how readily they react. The products lie above this saddle, so the whole step can be far slower.", "rates": [{"celsius": 150, "log10_per_second": {"r²SCAN+rVV10": 4.1, "HSE06-D3(BJ)": 3.2, "rev-vdW-DF2": 3.7, "RPBE": null, "ωB97M-V": 3.9}, "spread_in_decades": 0.9}, {"celsius": 250, "log10_per_second": {"r²SCAN+rVV10": 5.7, "HSE06-D3(BJ)": 4.9, "rev-vdW-DF2": 5.3, "RPBE": null, "ωB97M-V": 5.5}, "spread_in_decades": 0.8}, {"celsius": 350, "log10_per_second": {"r²SCAN+rVV10": 6.8, "HSE06-D3(BJ)": 6.1, "rev-vdW-DF2": 6.5, "RPBE": null, "ωB97M-V": 6.6}, "spread_in_decades": 0.7}]}]}, "states": {"about": "All of these are r²SCAN+rVV10's, unless a key names another method. An atom's number is its place in the cell, and a bonded neighbour is any atom within about 1.3 times the sum of the covalent radii, which at a saddle can be a mere contact. Energies count from the surface before the step, with any arriving gas far away. An imaginary wavenumber is from DFT's curvature along a direction that the optimiser's model gave, so its size is a lower limit. A slab's gap and edges are those of the whole thin slab at its k-points, surface states and underside included, so they aren't the material's own. Where a molecule has no bound empty level, its LUMO is a state of its box. The dipole is the whole cell's, and is positive where its positive end is on top. A bond is called parted once it's over a fifth longer than at first, so its atoms can still be bonded neighbours.", "in_order": [{"state": "the surface before the step", "is": "a minimum", "lengths_Å": {"F118–Zr112": 2.23}, "bonded_neighbours_Å": {"Zr112": "F131 1.89, F102 2.20, F118 2.23, F121 2.33, F117 2.41, O109 2.03, O88 2.17, O86 2.19", "F118": "Zr99 2.02, Zr112 2.23"}, "bader_charges_e": {"Zr112": 2.78, "F118": -0.73}, "gap_eV": {"r²SCAN+rVV10": 4.72, "HSE06-D3(BJ)": 5.87}, "band_edges_from_the_vacuum_eV": {"r²SCAN+rVV10": {"highest_filled": -9.63, "lowest_empty": -4.91}, "HSE06-D3(BJ)": {"highest_filled": -10.51, "lowest_empty": -4.64}}, "dipole_e_Å": 0.02}, {"state": "the arriving gas", "is": "a molecule of AlCl₃", "lengths_Å": {"Al133–Cl136": 2.07}, "bonded_neighbours_Å": {"Al133": "Cl135 2.07, Cl136 2.07, Cl134 2.07", "Cl136": "Al133 2.07"}, "bader_charges_e": {"Al133": 2.44, "Cl136": -0.81}, "homo_lumo_gap_eV": {"r²SCAN+rVV10": 6.51, "HSE06-D3(BJ)": 7.14}}, {"state": "the adsorbed complex", "is": "a minimum off the path, the lowest that was found with the gas whole, which may lie at another site", "energy_eV": -1.5, "lengths_Å": {"Al133–Cl136": 2.09, "Al133–F129": 1.77, "Cl134–Zr112": 2.69}, "bonded_neighbours_Å": {"Zr112": "O86 2.08, O109 2.12, O88 2.14, F131 2.11, F121 2.20, F102 2.27, F118 2.28, F117 2.65, Cl134 2.69", "F129": "Al133 1.77, Zr108 2.08", "Al133": "F129 1.77, Cl135 2.07, Cl136 2.09, Cl134 2.23", "Cl134": "Al133 2.23, Zr112 2.69", "Cl136": "Al133 2.09"}, "bader_charges_e": {"Zr112": 2.76, "F129": -0.84, "Al133": 2.51, "Cl134": -0.74, "Cl136": -0.81, "sum over the atoms from the gas": 0.15}, "gap_eV": {"r²SCAN+rVV10": 3.04, "HSE06-D3(BJ)": 4.01}, "dipole_e_Å": -0.2, "other_bonds_since_the_reactants": "Zr103–F128, Zr103–F131, Zr112–Cl134 and F129–Al133 formed, and F100–Zr103 and Zr108–F126 parted"}, {"state": "the path's start", "is": "a minimum", "energy_eV": -1.35, "lengths_Å": {"Cl136–Zr112": 2.68, "Al133–F118": 3.04, "Al133–Cl136": 2.25, "F118–Zr112": 2.24}, "other_bonds_since_the_reactants": "Zr104–F129, Zr108–F131 and F124–Al133 formed, and O81–Zr108, O90–Zr108 and Zr106–F124 parted"}, {"state": "the saddle", "is": "a saddle", "energy_eV": -0.8, "lengths_Å": {"Cl136–Zr112": 2.41, "Al133–F118": 1.84, "Al133–Cl136": 2.96, "F118–Zr112": 2.55}, "angles_deg": {"Al133–Cl136–Zr112": 88, "F118–Zr112–Cl136": 71, "Cl136–Al133–F118": 69, "Zr112–F118–Al133": 117}, "imaginary_wavenumber_per_cm": 55, "bonded_neighbours_Å": {"Zr112": "O109 2.05, O86 2.13, O88 2.14, F131 2.26, F102 2.28, F117 2.35, F121 2.46, F118 2.55, Cl136 2.41", "F118": "Al133 1.84, Zr99 2.29, Zr112 2.55", "Al133": "F124 1.81, F118 1.84, Cl134 2.07, Cl135 2.09", "Cl136": "Zr112 2.41"}, "bader_charges_e": {"Zr112": 2.69, "F118": -0.86, "Al133": 2.53, "Cl136": -0.6}, "gap_eV": {"r²SCAN+rVV10": 3.15, "HSE06-D3(BJ)": 4.1}, "dipole_e_Å": -0.15, "other_bonds_since_the_reactants": "Zr99–F131, Zr104–F129, Zr108–F131 and F124–Al133 formed, and O90–Zr108 and Zr106–F124 parted"}, {"state": "the path's end", "is": "a minimum", "energy_eV": -0.81, "lengths_Å": {"Cl136–Zr112": 2.38, "Al133–F118": 1.8, "Al133–Cl136": 3.36, "F118–Zr112": 2.68}, "bonded_neighbours_Å": {"Zr112": "O109 2.05, O88 2.14, O86 2.16, F102 2.27, F131 2.28, F117 2.35, F121 2.41, F118 2.68, Cl136 2.38", "F118": "Al133 1.80, Zr99 2.34, Zr112 2.68", "Al133": "F124 1.79, F118 1.80, Cl134 2.07, Cl135 2.09", "Cl136": "Zr112 2.38"}, "bader_charges_e": {"Zr112": 2.68, "F118": -0.87, "Al133": 2.53, "Cl136": -0.57}, "gap_eV": {"r²SCAN+rVV10": 3.21, "HSE06-D3(BJ)": 4.15}, "dipole_e_Å": -0.13, "other_bonds_since_the_reactants": "Zr99–F131, Zr104–F129, Zr108–F131 and F124–Al133 formed, and O90–Zr108, Zr106–F124 and Zr112–F131 parted"}, {"state": "the surface after the step", "is": "a minimum", "lengths_Å": {"Cl136–Zr112": 2.36}, "bonded_neighbours_Å": {"Zr112": "O109 2.02, O88 2.17, O86 2.20, F102 2.20, F131 2.23, F121 2.38, F117 2.39, Cl136 2.36", "Cl136": "Zr112 2.36"}, "bader_charges_e": {"Zr112": 2.69, "Cl136": -0.55}, "gap_eV": {"r²SCAN+rVV10": 3.66, "HSE06-D3(BJ)": 4.62}, "band_edges_from_the_vacuum_eV": {"r²SCAN+rVV10": {"highest_filled": -8.61, "lowest_empty": -4.95}, "HSE06-D3(BJ)": {"highest_filled": -9.29, "lowest_empty": -4.67}}, "dipole_e_Å": 0.0, "other_bonds_since_the_reactants": "Zr99–F131 formed"}, {"state": "the leaving gas", "is": "a molecule of AlCl₂F", "lengths_Å": {"Al133–F118": 1.63}, "bonded_neighbours_Å": {"F118": "Al133 1.63", "Al133": "F118 1.63, Cl134 2.06, Cl135 2.06"}, "bader_charges_e": {"F118": -0.87, "Al133": 2.5}, "homo_lumo_gap_eV": {"r²SCAN+rVV10": 6.72, "HSE06-D3(BJ)": 7.36}}]}, "structures": {"about": "Positions in Å of the reacting groups and the atoms that hold them, with the vacuum along +z. The minima and saddles are r²SCAN+rVV10's. The slab is periodic in its plane, so two bonded atoms may be printed a cell apart.", "the path's start": "Zr99 1.50 1.68 14.17; Zr112 -1.30 3.35 15.07; F118 0.27 1.92 15.76; F124 -1.17 -0.19 16.61; Al133 -1.10 0.67 18.17; Cl134 0.88 0.73 18.79; Cl135 -2.59 -0.18 19.34; Cl136 -1.79 2.74 17.64", "the saddle": "Zr99 1.42 1.73 14.25; Zr112 -1.44 3.40 15.10; F118 0.03 1.54 16.05; F124 -0.83 -0.64 16.43; Al133 -0.55 0.72 17.59; Cl134 1.13 0.68 18.79; Cl135 -2.46 0.60 18.44; Cl136 -1.39 3.56 17.51", "the path's end": "Zr99 1.41 1.74 14.25; Zr112 -1.46 3.41 15.13; F118 0.08 1.48 16.17; F124 -0.83 -0.75 16.43; Al133 -0.43 0.53 17.61; Cl134 1.21 0.31 18.86; Cl135 -2.33 0.73 18.43; Cl136 -1.35 3.75 17.49", "the deeper bound state": "O86 -0.24 2.68 13.39; O88 -3.03 3.76 13.66; F102 -0.09 4.99 14.37; Zr103 -1.77 -0.33 14.79; O109 -2.27 1.59 14.85; Zr112 -1.40 3.40 15.12; F117 -2.34 5.54 15.39; F118 -2.41 -0.06 16.86; F121 -3.58 3.42 15.95; F128 -4.63 0.94 16.38; F131 0.31 2.12 15.73; Al133 -3.81 0.31 17.84; Cl134 -3.50 1.89 19.14; Cl135 -4.62 -1.49 18.49; Cl136 -1.06 3.88 17.40"}, "notes_on_the_results": {"doubts": ["At the path's start F129 has already moved 1.3 Å, and bonded to a new metal atom. That move's saddle wasn't sought, and may be the higher one."]}, "run_times": ["search for a molecule's low forms with the learned potential OrbMol-v2, 2 runs (4 atoms): 10 to 14 s each on 8 vCPUs (AMD EPYC).", "search for the step's paths with the learned potential PET-MAD and D3(BJ) (136 atoms): 6,819 s on 16 vCPUs (Intel Xeon).", "r²SCAN+rVV10 relaxation, with the learned potential PET-MAD choosing the steps, 13 runs (132 to 136 atoms): 41 to 248 s each on 16 vCPUs (AMD EPYC, Intel Xeon).", "r²SCAN+rVV10 single point, with a search for lower electronic states, 16 runs (132 to 136 atoms): 85 to 248 s each on 16 vCPUs (AMD EPYC, AMD EPYC 9755, Intel Xeon).", "r²SCAN+rVV10 relaxation of a molecule in the DFT code, with the learned potential PET-MAD choosing the steps, 3 runs (4 atoms): 19 to 30 s each on 8 vCPUs (Intel Xeon).", "r²SCAN+rVV10 single point of a molecule in the DFT code, with a search for lower electronic states, 5 runs (4 atoms): 20 to 39 s each on 8 vCPUs (AMD EPYC, Intel Xeon).", "r²SCAN+rVV10 search for saddles and their ends in the DFT code, with the learned potential PET-MAD choosing the steps (136 atoms): 546 s on 16 vCPUs (AMD EPYC).", "rev-vdW-DF2 single point of a molecule in the DFT code, with a search for lower electronic states, 4 runs (4 atoms): 22 to 26 s each on 8 vCPUs (AMD EPYC, Intel Xeon).", "RPBE single point of a molecule in the DFT code, with a search for lower electronic states, 4 runs (4 atoms): 10 to 16 s each on 8 vCPUs (AMD EPYC).", "HSE06-D3(BJ) single point of a molecule in the DFT code, with a search for lower electronic states, 4 runs (4 atoms): 23 to 32 s each on 8 vCPUs (AMD EPYC, Intel Xeon).", "ωB97M-V single point of a molecule in the DFT code, with a search for lower electronic states, 4 runs (4 atoms): 53 to 57 s each on 8 vCPUs (AMD EPYC, AMD EPYC 9755, Intel Xeon).", "rev-vdW-DF2 single point, with a search for lower electronic states, 4 runs (132 to 136 atoms): 43 to 61 s each on 16 vCPUs (AMD EPYC).", "RPBE single point, with a search for lower electronic states, 4 runs (132 to 136 atoms): 34 to 71 s each on 16 vCPUs (AMD EPYC, Intel Xeon).", "HSE06-D3(BJ) single point, with a search for lower electronic states, 3 runs (132 atoms): 19 to 21 s each on one H200.", "ωB97M-V single point, with a search for lower electronic states, 3 runs (132 atoms): 42 to 47 s each on one H200.", "rev-vdW-DF2 single points on 4 structures in the DFT code, with a search for lower electronic states (136 atoms): 737 s on 16 vCPUs (Intel Xeon Platinum 8259CL).", "RPBE single points on 4 structures in the DFT code, with a search for lower electronic states (136 atoms): 208 s on 16 vCPUs (Intel Xeon).", "HSE06-D3(BJ) single points on 4 structures in the DFT code, with a search for lower electronic states (136 atoms): 105 s on one H100.", "ωB97M-V single points on 4 structures in the DFT code, with a search for lower electronic states (136 atoms): 203 s on one H100.", "r²SCAN+rVV10 force constants by finite differences in the DFT code, 5 runs (132 to 136 atoms): 184 to 1,104 s each on 16 vCPUs (AMD EPYC, Intel Xeon).", "r²SCAN+rVV10 force constants by finite differences in the DFT code, 2 runs (4 atoms): 102 to 134 s each on 8 vCPUs (AMD EPYC 9755, Intel Xeon).", "search for bound states with the learned potential PET-MAD and D3(BJ) (136 atoms): 331 s on 16 vCPUs (Intel Xeon).", "HSE06-D3(BJ) single point, with a search for lower electronic states (136 atoms): 23 s on one H100.", "ωB97M-V single point, with a search for lower electronic states (136 atoms): 70 s on one H100.", "search for low forms with the learned potential PET-MAD and D3(BJ) (132 atoms): 1,340 s on 16 vCPUs (Intel Xeon).", "r²SCAN+rVV10 relaxation of a molecule in the DFT code, with the learned potential OrbMol-v2 choosing the steps, 2 runs (4 atoms): 14 to 15 s each on 16 vCPUs (AMD EPYC)."]}